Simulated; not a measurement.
{"formula": "RhIr2Ga8", "space_group": "C2/m", "property": "plasma frequency and Fermi velocity", "method": {"name": "r²SCAN", "program": "The DFT code and BoltzTraP2 26.3.1", "known_error": "In our tests on 28 metals, its plasma frequencies missed the measured ones by 13% in the median and were mostly too high, most of all in the magnets Fe and FeSn, at 1.7 and 2.6 times the measured."}, "notes": ["BoltzTraP2 interpolated the bands from 330 irreducible k-points. The sums over the Fermi surface are at 300 K, without spin–orbit coupling. The plasma frequency is Drude's, unscreened. All electrons are taken to have one mean free path λ, which isn't calculated. Correlations that make electrons heavier are left out."], "values": {"plasma_frequency_eV": 3.47, "rms_fermi_velocity_1e5_m_per_s": 5.75, "resistivity_times_mean_free_path_1e-16_ohm_m2": 24.8, "lowest_plasma_frequency_eV": 3.02, "highest_plasma_frequency_eV": 3.81, "resistivity_times_mean_free_path_along_best_axis_1e-16_ohm_m2": 20.2, "resistivity_times_mean_free_path_along_worst_axis_1e-16_ohm_m2": 31.4}, "structure": {"cell": {"a": 8.627, "b": 10.034, "c": 4.4, "beta": 107.72}, "sites": [["Rh", "2a", 0, 0, 0], ["Ir", "4g", 0, 0.2813, 0], ["Ga", "4h", 0, 0.1485, 0.5], ["Ga", "4i", 0.4117, 0, 0.7046], ["Ga", "8j", 0.2393, 0.3638, 0.8306]], "relaxed_in": "r²SCAN", "starting_structure": "a calculated one from the Alexandria database"}, "ground_state": {"method": "r²SCAN", "program": "dft", "energy_above_hull_meV_per_atom": 113, "magnetic_order": "none"}, "notes_on_the_results": {"notes": ["The plasma frequency is 3.81 eV at 6° from c, 3.55 at 6° from the normal to the bc plane and 3.02 along b, with a root mean square of 3.47. On their own k-mesh, these sums have 0.23 states per eV and atom at the Fermi level.", "The resistivity times λ is 20.2 × 10⁻¹⁶ Ω m² at 6° from c, 25.3 at 6° from the normal to the bc plane and 31.4 along b, with a harmonic mean of 24.8."]}, "run_times": {"this_property": ["r²SCAN single point with band energies, 3 runs (11 atoms, 256 k-points): from 16 s (bands at 128 k-points) to 37 s (bands at 320 k-points) on 16 vCPUs (Intel Xeon), summing to 84 s.", "BoltzTraP2, band interpolation and Boltzmann transport, 2 runs (11 atoms): 4 s (4 bands, 128 irreducible k-points) and 6 s (5 bands, 330 irreducible k-points) on 4 vCPUs (Intel Xeon).", "Together these used 23 vCPU-minutes."]}}